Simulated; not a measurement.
{"formula": "BaCO3", "space_group": "Pnma", "property": "point defect", "of": {"defect": "interstitial Li"}, "method": {"name": "r²SCAN supercell at one k-point, searched from several starting structures in PBEsol, corrected for its size, and set against HSE06's band edges", "program": "VASP 6.6.1, with our DFT code for the band edges and the permittivity, and pydefect 0.10.1 for the correction", "known_error": "This sort of defect wasn't checked systematically, but donors' levels deeper than 0.1 eV were 0.4 eV from measured ones on average, and anion vacancies' 0.6 eV; formation energies were 0.5 eV off for Schottky and Frenkel pairs, nearly all in halides, and a like calculation of neutral oxygen vacancies was 0.8 eV off."}, "notes": ["Charges from +1 to −1 were calculated, in a supercell of 80 atoms whose images lie 11.0 Å apart. There, at one mean-value k-point, away from Γ, VASP relaxed six defect structures with PBEsol, and then, with r²SCAN, the best at each charge that the defect held. A relaxation stops, often at its first step in the second functional, once it is predicted to gain under 4 meV more in the first or 8 meV in the second, and that gain is counted. One that runs out of steps may have up to 50 meV left. The size correction (after Kumagai and Oba) uses a static permittivity of 6.9 to 7.8 by axis.", "Only its likeliest places were calculated, so a lower one may have been missed. Only the nearest neighbours are listed, so longer bonds may be left out. HSE06 often makes so wide a gap too narrow, by a few tenths of an eV or, in the widest, by over 2 eV, so levels may lie further from one edge or both than is given, and one just inside the true gap may be missed. The edges' error also passes into the formation energies of charged states, and of those with a shallow or localised carrier.", "The remaining notes are on the crystal's structure and ground state.", "The gap in r²SCAN is typically 20 to 30% too narrow, by our tests."], "caution": "Some of these results are doubtful; see the notes after them.", "structure": {"cell": {"a": 6.396, "b": 5.332, "c": 8.948}, "sites": [["Ba", "4c", 0.2458, 0.25, 0.0838], ["C", "4c", 0.0823, 0.25, 0.7441], ["O", "4c", 0.0892, 0.25, 0.6001], ["O", "8d", 0.0825, 0.0406, 0.8163]], "relaxed_in": "r²SCAN", "starting_structure": "a measured one from the Crystallography Open Database"}, "values": {"host_band_gap_eV": 6.27, "stable_charges": [1, 0], "further_charges_may_be_stable": true, "transition_levels": [{"charges": "+1/0", "above_valence_band_eV": null, "below_conduction_band_eV": null}], "formation_energy_with_fermi_level_at_valence_band_top_eV": {"+1": -2.95, "0": null}, "formation_energy_with_fermi_level_in_mid_gap_eV": 0.19, "growth_for_these_energies": {"favours_the_defect": "most", "chemical_potentials_from_elements_at_0_K_eV": {"Li": -1.29}, "in_equilibrium_with": ["elemental C", "solid BaO from the Materials Project", "solid Li₂O from the Materials Project"]}, "unpaired_electrons": {"+1": 0, "0": 1}}, "ground_state": {"method": "r²SCAN", "program": "our DFT code", "energy_above_hull_meV_per_atom": 0, "magnetic_order": "none"}, "notes_on_the_results": {"notes": ["Aligned by the mean electrostatic potential, HSE06's valence-band top lies 0.88 eV below r²SCAN's, and its conduction-band bottom 0.43 eV above r²SCAN's, whose gap is 4.96 eV with the supercell's settings. Unless it is said below, a deep level stays put while those edges move, so its depth changes by that edge's shift.", "It isn't known whether the defect can turn negative.", "At a charge of +1, it has 3 O at 1.85 Å. At a charge of 0 the defect has the localised electron. 39% of its orbital is on one C, with 52% in all on three O nearby. The C's 3 bonds to O, of 1.28 to 1.31 Å, lengthen by 0.08 Å. The C moves 0.31 Å out of the plane of those three.", "From its element at 0 K, whatever else that would form, it costs 1.29 eV less.", "The following capture's numbers are only for information, and aren't settled, since the energy of one of its two charges isn't. At a charge of 0 the defect can capture a hole from the valence-band top, which frees 4.73 eV. The atoms then move, by 3.3 amu^½ Å in mass-weighted distance, and give 2.37 eV to phonons, so the emission peaks at 2.35 eV. Of that relaxation, 0.41 eV is the correction for the cell's size, mostly for the ions' polarisation beyond it. The motion and its forces are only those within the cell. By the forces that set off that motion, the phonons' mean energy is 101 meV, and so the Huang–Rhys factor is 24. That makes the band 1.15 eV wide at half its height in the cold, and 1.18 eV at 300 K. The two states' parabolas cross 0.58 eV up, which is the classical barrier to capture without light. Any error in HSE06's gap passes into these energies.", "At a charge of 0 the electron is loosely trapped. In our tests such ones came out up to 1.1 eV deeper than in HSE06, so that charge's energy and levels aren't settled.", "These numbers aren't settled, and are only for information. With the Fermi level at the valence-band top, the formation energy came out at 1.78 eV at a charge of 0. A localised carrier's energy is from an orbital of the distorted cell without it, and moves with its band edge from r²SCAN to HSE06. Counted from the valence-band top, the runs put the level (+1/0) at 4.73 eV.", "O₂ is taken as no richer than at 1000 K and 1 bar, and all else is at 0 K. With the Fermi level less than 2.95 eV above the valence-band top its energy is below zero, so it would form until it had pushed the Fermi level back."]}, "run_times": {"this_property": ["Our DFT code, r²SCAN single point (20 atoms, 36 k-points): 11 s on 4 vCPUs (AMD EPYC).", "Our DFT code, HSE06 single point (20 atoms, 24 k-points): 39 s on 16 vCPUs (AMD EPYC).", "Our DFT code, r²SCAN single point with band energies (20 atoms, 90 k-points, bands at 4 k-points): 13 s on 4 vCPUs (AMD EPYC).", "Our DFT code, r²SCAN DFPT Γ-point phonons, permittivity and Born charges with their ground state (20 atoms, 36 k-points, further k-points of its own for the field's response): 31 s on 16 vCPUs (AMD EPYC).", "pydefect, finite-size charge corrections, 11 runs: 2 to 3 s each on 4 vCPUs (Intel Xeon), summing to 24 s.", "Its runs, timed or not, include those on the perfect crystal, and any on an element, but not those behind its hull of competing phases."]}}